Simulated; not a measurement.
{"formula": "SrMgRh2Ge2", "space_group": "P4mm", "property": "Bader charges", "method": {"name": "r²SCAN, with Bader's analysis of the density", "program": "our DFT code", "known_error": "In our tests on over 100 crystals, our DFT code's and VASP's mean charges of an element differed by 0.01 e in the median, and by about 0.3 e at most, in perchlorates, where our DFT code's match a calculation with all the electrons."}, "notes": ["Sites are numbered by element in the order of the structure's list, and are given only where an element's atoms differ by 0.05 e or more.", "A Bader charge is not an oxidation state: in a salt it's usually smaller, and in an alloy it also counts how the atoms share the space.", "Our own script averages the atoms' charges, and gives any maximum of the density on a bond between two like atoms of a non-metal or metalloid to those atoms.", "Electrons between the atoms, as in an electride, count as an atom's unless the density has a maximum there."], "values": {"mean_charges_e": {"Sr": 1.33, "Mg": 1.3, "Rh": -0.76, "Ge": -0.56}, "charges_of_unlike_sites_e": {"Ge1": -0.68, "Ge2": -0.43}, "mean_basin_volumes_Å3": {"Sr": 20.8, "Mg": 12.2, "Rh": 19.4, "Ge": 25.9}}, "structure": {"cell": {"a": 4.097, "c": 7.362}, "sites": [["Sr", "1a", 0, 0, 0], ["Mg", "1b", 0.5, 0.5, 0.3656], ["Rh", "2c", 0.5, 0, 0.6319], ["Ge", "1a", 0, 0, 0.4391], ["Ge", "1b", 0.5, 0.5, 0.8169]], "relaxed_in": "r²SCAN", "starting_structure": "a calculated one from the Open Quantum Materials Database"}, "ground_state": {"method": "r²SCAN", "program": "our DFT code", "energy_above_hull_meV_per_atom": 87, "magnetic_order": "none"}, "run_times": {"this_property": ["Our DFT code, r²SCAN single point with Bader charges (6 atoms, 720 k-points): 24 s on 4 vCPUs (AMD EPYC)."]}}